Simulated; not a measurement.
{"formula": "WTe2", "space_group": "P-6m2", "property": "orbital make-up of the electronic states", "method": {"name": "r²SCAN+rVV10, with Löwdin's projections of the states", "program": "our DFT code", "known_error": "In our tests on 61 crystals, our DFT code and VASP agreed within 0.05 eV on a centre and 1 point on a share nine times in ten, but another choice of orbitals often changes a share by 10 to 60% of itself, and typically moves a centre by 0.1 eV, or by 0.3 for an early metal's d and 0.7 for a metal's p."}, "notes": ["Our DFT code projects the states on free atoms' orbitals, made orthogonal by Löwdin's method, and our own script averages over energy, so counts and shares are approximate.", "A shell's centre is the mean energy of the middle 80% of its filled states, over all its element's atoms, and its marks are the means around their 10% and 90% points. Its count includes its share of the bonds, so a formally empty shell has one too.", "Energies are from the valence-band top, and states are counted down to −17 eV. A shell may have gaps between its marks, so its centre is a mean and needn't be a level. Weight in a distant band can pull a mark far out, and the centre too.", "The shares of the highest filled and the lowest empty state are means over any states that are degenerate with them. Those within 0.3 eV can differ, since a flatter band nearby can outweigh that state.", "The rest of the states lies in shells that aren't named, such as most elements' outer s, or in no orbital, as between the atoms. Most metals' empty p shells aren't projected on, so their neighbours' counts and shares take in part of that weight.", "These states are calculated without spin–orbit coupling, which would split Te 5p and W 5d.", "The remaining notes are on the crystal's structure and ground state.", "Without spin–orbit coupling, a narrow gap in r²SCAN+rVV10 of a compound of Sb, Te, Hg or Tl can be too wide as well as too narrow.", "With spin–orbit coupling a gap in r²SCAN+rVV10 is usually too narrow, so it needn't be nearer the real one than the gap without."], "caution": "The crystal's structure or ground state is in some doubt; see the notes after the results.", "values": {"filled_shells": {"W 5d": {"electrons_per_atom": 5.2, "centre_eV": -2.43, "lower_mark_eV": -6.6, "upper_mark_eV": -0.6}, "Te 5s": {"electrons_per_atom": 1.8, "centre_eV": -11.4, "lower_mark_eV": -12.7, "upper_mark_eV": -6.7}, "Te 5p": {"electrons_per_atom": 4.1, "centre_eV": -3.2, "lower_mark_eV": -5.5, "upper_mark_eV": -1.1}}, "shares_within_0.3_eV_of_the_valence_band_top_percent": {"W 5d": 77, "Te 5p": 18, "the rest": 5}, "shares_within_0.3_eV_of_the_conduction_band_bottom_percent": {"W 5d": 65, "Te 5p": 24, "Te 5s": 1, "the rest": 10}, "shares_of_the_highest_filled_state_percent": {"W 5d": 82, "Te 5p": 16, "the rest": 3}, "shares_of_the_lowest_empty_state_percent": {"W 5d": 57, "Te 5p": 32, "Te 5s": 2, "the rest": 9}}, "structure": {"cell": {"a": 3.535, "c": 7.843}, "sites": [["W", "1a", 0, 0, 0], ["Te", "2h", "1/3", "2/3", 0.2296]], "relaxed_in": "r²SCAN+rVV10", "starting_structure": "a calculated one from the Alexandria database"}, "ground_state": {"method": "r²SCAN+rVV10", "program": "our DFT code", "energy_above_hull_meV_per_atom": 65, "magnetic_order": "none"}, "notes_on_the_results": {"notes": ["The remaining notes are on the crystal's structure and ground state.", "The crystal lies 65 meV per atom above another structure of this formula, one from the Materials Project in space group Pmn2_1."]}, "run_times": {"this_property": ["Our DFT code, r²SCAN+rVV10 single point with density of states (3 atoms, 256 k-points, 2,268-point k-mesh for the density of states): 16 s on 4 vCPUs (AMD EPYC)."]}}